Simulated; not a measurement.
{"formula": "OsSe2Cl12", "space_group": "Fdd2", "property": "electric field gradients and quadrupole couplings", "method": {"name": "r²SCAN+rVV10", "program": "dft", "known_error": "These runs use the DFT code's usual PAW data, as the ground state did."}, "notes": ["The gradients are for atoms at rest. Vzz is the tensor's principal value of largest size. A coupling is the size of eQVzz/h, for the isotope's tabulated quadrupole moment Q (Stone, IAEA, INDC(NDS)-0833, 2021). A site's number counts its element's sites in the structure's order.", "Spin–orbit coupling is left out, which can move the gradients at and beside Os. In our tests it moved some heavy elements' by next to nothing, and Bi's in Bi₂Se₃ by over half.", "We haven't compared a gradient at Os with measurement, so the known error doesn't cover it.", "The gradients are those of the magnetic state, whose order, uneven filling of the orbitals or slight distortion can give a site a gradient or an asymmetry that the structure's symmetry forbids. Where it makes a site's atoms differ, the largest is given. An NQR line leaves out the hyperfine field of that order, which would split it.", "The gradient at Os depends on how its open d shell is filled, which spin–orbit coupling, left out here, can change. In our tests on four salts of Fe with nearly degenerate d orbitals, the splittings were mostly 1.6 to 3 times too large.", "The remaining notes are on the crystal's structure and ground state.", "Only estimates put some other structures of this formula higher, so one may still be lower. They rest on stored DFT results in the DFT code's r²SCAN+D3, shifted by a fit to the scale of the DFT code's r²SCAN+rVV10. Only the shift depends on structures that a learned potential relaxed.", "Without a U, the gap in r²SCAN+rVV10 of a compound with moments on an open d shell can be several times too narrow.", "The magnetic orders were compared without spin–orbit coupling, which is strong on Os, and can change which is lowest.", "r²SCAN+rVV10 can choose the wrong magnetic order, or give one to a crystal that really has none."], "caution": "Some of these results are doubtful; see the notes after them.", "values": {"sites": {"Os": {"Vzz_1e21_V_per_m2": 32.5, "asymmetry": 0.62, "Vzz_axis": "along c", "isotope": "189Os", "quadrupole_coupling_size_MHz": 677, "highest_NQR_line_MHz": 360}, "Se": {"Vzz_1e21_V_per_m2": -15.4, "asymmetry": 0.13}, "Cl1": {"Vzz_1e21_V_per_m2": 35.1, "asymmetry": 0.04, "isotope": "35Cl", "quadrupole_coupling_size_MHz": 69.3, "highest_NQR_line_MHz": 34.7}, "Cl2": {"Vzz_1e21_V_per_m2": 15.4, "asymmetry": 0.64, "isotope": "35Cl", "quadrupole_coupling_size_MHz": 30.4, "highest_NQR_line_MHz": 16.2}, "Cl3": {"Vzz_1e21_V_per_m2": 15.3, "asymmetry": 0.93, "isotope": "35Cl", "quadrupole_coupling_size_MHz": 30.1, "highest_NQR_line_MHz": 17.1}, "Cl4": {"Vzz_1e21_V_per_m2": 17.1, "asymmetry": 0.29, "isotope": "35Cl", "quadrupole_coupling_size_MHz": 33.9, "highest_NQR_line_MHz": 17.2}, "Cl5": {"Vzz_1e21_V_per_m2": 32.5, "asymmetry": 0.05, "isotope": "35Cl", "quadrupole_coupling_size_MHz": 64.2, "highest_NQR_line_MHz": 32.1}, "Cl6": {"Vzz_1e21_V_per_m2": 34.4, "asymmetry": 0.03, "isotope": "35Cl", "quadrupole_coupling_size_MHz": 68.0, "highest_NQR_line_MHz": 34.0}}}, "structure": {"cell": {"a": 11.459, "b": 12.458, "c": 21.065}, "sites": [["Os", "8a", 0, 0, 0], ["Se", "16b", 0.0085, 0.2212, 0.5829], ["Cl", "16b", 0.1165, 0.165, 0.5038], ["Cl", "16b", 0.1177, 0.4257, 0.5791], ["Cl", "16b", 0.1174, 0.1542, 0.0001], ["Cl", "16b", 0.1177, 0.42, 0.4238], ["Cl", "16b", 0.1231, 0.1606, 0.6591], ["Cl", "16b", 0.1214, 0.4063, 0.0792]], "relaxed_in": "r²SCAN+rVV10", "starting_structure": "a calculated one from the Materials Project"}, "ground_state": {"method": "r²SCAN+rVV10", "program": "dft", "energy_above_hull_meV_per_atom": 0, "magnetic_order": "antiferromagnetic"}, "notes_on_the_results": {"notes": ["By Löwdin's projections in the DFT code, Os's d orbitals hold 6.36 electrons, and dxy + dx²−y² − (dxz + dyz)/2 − dz² is +0.53, with z along the axis of Vzz. These counts move charge from anions to cations, so they compare only between sites with like neighbours, and to about 0.03 electron. A positive imbalance makes Vzz more positive, but uneven p orbitals, which aren't counted, often outweigh it.", "Where the asymmetry is near 1, Vzz's sign and axis say little."]}, "run_times": {"this_property": ["r²SCAN+rVV10 single point with electric field gradients (30 atoms, 63 k-points, spin-polarised): 4.5 min on 4 vCPUs (Intel Xeon).", "r²SCAN+rVV10 single point (30 atoms, 63 k-points, spin-polarised): 2.8 min on 16 vCPUs (AMD EPYC).", "Together these used 63 vCPU-minutes."]}}